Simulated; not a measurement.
{"property": "energy of a planar fault", "host": "BAs", "host_structure": "zinc-blende", "fault": "extrinsic stacking fault on (1 1 1)", "series": ["The extrinsic stacking fault on (1 1 1) in zinc-blende crystals", "Planar faults in zinc-blende BAs"], "definition": "The energy is the excess over the perfect crystal, for each unit of the fault's area.", "method": "r²SCAN, with plane waves and PAW, in a periodic cell of 38 atoms with no vacuum, and one fault in its 53 Å. The stacking defines the structure, so none was searched for. The atoms and the cell relaxed along the normal, keeping the threefold symmetry. The plane waves faded out smoothly about a cutoff of 390 eV, with Gaussian smearing of 0.01 eV, and energies are taken to zero width. It was relaxed on 8×8×1 k-points, and its energy is on 14×14×1. The DFT code's search for lower electronic states ran on each final structure, and included magnetic ones. HSE06, PBEsol and LDA repeated it as single points on r²SCAN's structures, at 300, 300 and 300 eV. The structures were scaled by 0.997 for PBEsol and 0.989 for LDA, which brings the pure host to that functional's own volume. HSE06 took the coarser mesh, and its energies add r²SCAN's change from that to the finer one. TASK gave band edges alone. There is no spin–orbit coupling, and no vibration or temperature. Neighbours are listed out to 2.53 Å, or to 1.22 times the nearest one's distance if that is more.", "known_errors": "Against measured intrinsic, I2 and single Shockley faults in 20 semiconductors, the median error was 10% (6 mJ/m²) in r²SCAN, 11% in HSE06, 18% in PBEsol and 29% in LDA. r²SCAN missed by a factor of 1.7 to 4.6 in ZnO, where it was low, and in GaN, InN, BeO, ZnS and ZnSe, where it was high. Other stackings' energies weren't checked. Cells half as long again moved 14 faults' energies by 1.2 mJ/m² (0.5%) on average, and at most by 9 (2.5%).", "fault_energy_mJ_per_m2": {"r2SCAN": 37.0, "HSE06": 33.4, "PBEsol": 5.8, "LDA": 4.5}, "agreement": "The methods agree on the sign. They span 32.5, or 161% of their mean size.", "band_edges": {"about": "These are one-electron levels of the repeated cell, with no exciton. Each shift is from the perfect crystal's edge, aligned by the atoms' potentials midway between faults, and a narrowing over the gap means that the bands overlap. r²SCAN looked for the edges at the crystal's valleys and along lines of the plane's zone, and the other functionals took its best k-points, which are in the cell's first two reciprocal vectors. A share is a level's within 5 Å of a fault's middle, where 21% of the atoms lie. A level that the fault binds weakly or repels depends on the faults' spacing, and on the field that their steps of potential leave between them. A shift away from the gap comes from the repetition, and a lone fault has none. Against 12 measured falls of an exciton's energy at stacking faults, HSE06's narrowing had a median error of 23% (0.03 eV). It was within 15% for six of seven faults in 4H-SiC and 78% too large for the (4,1) fault, and 31 to 52% too small in GaN, ZnO and GaAs. Other boundaries' levels weren't checked. Cells half as long again moved five narrowings by 0.02 eV (14%) on average, and more than doubled 3C-SiC's, which is polar.", "HSE06": {"perfect_gap_eV": 1.827, "narrowing_eV": 0.005, "last_filled_level": {"shift_eV": 0.038, "share_near_a_fault": 0.48, "k_in_the_plane": [0.0, 0.0]}, "first_empty_level": {"shift_eV": 0.034, "share_near_a_fault": 0.07, "k_in_the_plane": [0.4, 0.0]}}, "r2SCAN": {"perfect_gap_eV": 1.375, "narrowing_eV": 0.005, "last_filled_level": {"shift_eV": 0.037, "share_near_a_fault": 0.47, "k_in_the_plane": [0.0, 0.0]}, "first_empty_level": {"shift_eV": 0.032, "share_near_a_fault": 0.07, "k_in_the_plane": [0.4, 0.0]}}, "TASK": {"perfect_gap_eV": 1.59, "narrowing_eV": 0.004, "last_filled_level": {"shift_eV": 0.038, "share_near_a_fault": 0.45, "k_in_the_plane": [0.0, 0.0]}, "first_empty_level": {"shift_eV": 0.034, "share_near_a_fault": 0.07, "k_in_the_plane": [0.4, 0.0]}}, "agreement_on_the_narrowing": "Every method is within 0.01 of zero."}, "rise_in_an_electron's_potential_energy_across_the_fault_towards_the_cation_face_eV": {"r2SCAN": -0.055, "HSE06": -0.063, "PBEsol": -0.057, "LDA": -0.057}, "at_the_fault_r2SCAN": {"energy_for_each_cell_of_the_plane_meV": 22.9, "area_of_that_cell_ang2": 9.91, "on_the_coarser_mesh_mJ_per_m2": 37.8, "expansion_along_the_normal_ang": 0.042, "before_relaxing_mJ_per_m2": 46.6, "layers_by_cubic_or_hexagonal_stacking": "cccccccchchcccccccc", "nearest_inequivalent_atoms": [{"element": "As", "height_ang": -4.51, "stacking": "cubic", "neighbours_ang": "4 B at 2.071", "bader_charge_e": -0.2}, {"element": "B", "height_ang": -3.82, "stacking": "hexagonal", "neighbours_ang": "3 As at 2.072, 1 As at 2.093", "bader_charge_e": 0.2}, {"element": "As", "height_ang": -1.73, "stacking": "hexagonal", "neighbours_ang": "3 B at 2.073, 1 B at 2.093", "bader_charge_e": -0.21}, {"element": "B", "height_ang": -1.03, "stacking": "cubic", "neighbours_ang": "1 As at 2.067, 3 As at 2.073", "bader_charge_e": 0.22}, {"element": "As", "height_ang": 1.04, "stacking": "cubic", "neighbours_ang": "1 B at 2.067, 3 B at 2.072", "bader_charge_e": -0.2}, {"element": "B", "height_ang": 1.73, "stacking": "hexagonal", "neighbours_ang": "3 As at 2.072, 1 As at 2.093", "bader_charge_e": 0.2}, {"element": "As", "height_ang": 3.82, "stacking": "hexagonal", "neighbours_ang": "3 B at 2.074, 1 B at 2.093", "bader_charge_e": -0.21}, {"element": "B", "height_ang": 4.52, "stacking": "cubic", "neighbours_ang": "1 As at 2.068, 3 As at 2.074", "bader_charge_e": 0.21}]}, "perfect_crystal_r2SCAN": {"space_group": "F-43m (216)", "unstrained_cell_to_which_the_indices_refer": {"a_ang": 4.785, "b_ang": 4.785, "c_ang": 4.785, "alpha": 90.0, "beta": 90.0, "gamma": 90.0}, "bulk_modulus_at_fixed_shape_and_sites_GPa": 141, "unstrained_gap_eV": 1.38, "atoms": [{"element": "As", "neighbours_ang": "4 B at 2.072", "bader_charge_e": -0.21}, {"element": "B", "neighbours_ang": "4 As at 2.072", "bader_charge_e": 0.21}]}, "structure_r2SCAN": {"space_group": "P3m1 (156)", "cell_ang": [[3.383, 0.0, 0.0], [1.692, 2.93, 0.0], [0.0, 0.0, 52.528]], "atoms_ang": ["B 0.000 0.000 -0.021", "As 0.000 0.000 2.051", "B 3.383 1.953 2.741", "As 3.383 1.953 4.813", "B 1.692 0.977 5.503", "As 1.692 0.977 7.575", "B 0.000 0.000 8.266", "As 0.000 0.000 10.337", "B 3.383 1.953 11.028", "As 3.383 1.953 13.100", "B 1.692 0.977 13.790", "As 1.692 0.977 15.862", "B 0.000 0.000 16.552", "As 0.000 0.000 18.624", "B 3.383 1.953 19.314", "As 3.383 1.953 21.385", "B 1.692 0.977 22.076", "As 1.692 0.977 24.170", "B 3.383 1.953 24.865", "As 3.383 1.953 26.932", "B 0.000 0.000 27.623", "As 0.000 0.000 29.716", "B 3.383 1.953 30.412", "As 3.383 1.953 32.481", "B 1.692 0.977 33.171", "As 1.692 0.977 35.242", "B 0.000 0.000 35.933", "As 0.000 0.000 38.004", "B 3.383 1.953 38.695", "As 3.383 1.953 40.767", "B 1.692 0.977 41.457", "As 1.692 0.977 43.529", "B 0.000 0.000 44.219", "As 0.000 0.000 46.291", "B 3.383 1.953 46.982", "As 3.383 1.953 49.054", "B 1.692 0.977 49.744", "As 1.692 0.977 51.816"]}, "run_times": ["r²SCAN relaxation of the perfect crystal, in the DFT code (2 atoms): 7 s on 8 vCPUs (AMD EPYC).", "r²SCAN relaxation of a fault, with single points of it and of the perfect crystal, in the DFT code (38 atoms): 213 s on 16 vCPUs (Intel Xeon 6975P-C).", "HSE06 single points on r²SCAN's structures, in the DFT code (38 atoms): 803 s on 16 vCPUs (Intel Xeon Platinum 8488C).", "PBEsol search for the perfect crystal's volume, in the DFT code (2 atoms): 7 s on 8 vCPUs (AMD EPYC).", "PBEsol single points on r²SCAN's structures, in the DFT code (38 atoms): 104 s on 16 vCPUs (AMD EPYC).", "LDA search for the perfect crystal's volume, in the DFT code (2 atoms): 5 s on 8 vCPUs (Intel Xeon).", "LDA single points on r²SCAN's structures, in the DFT code (38 atoms): 39 s on 16 vCPUs (AMD EPYC).", "TASK single points on r²SCAN's structures, in the DFT code (38 atoms): 172 s on 16 vCPUs (AMD EPYC)."]}